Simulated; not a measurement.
{"formula": "Mo0.75Rh0.25O2", "space_group": "P4_2/mnm", "property": "random alloy", "of": {"alloy": "Mo1-xRhxO2", "x": 0.25}, "method": {"name": "r²SCAN+U (U = 2.7 eV on Mo) on a special quasirandom cell of 60 atoms, at 0 K and without the entropy of mixing", "program": "The DFT code, and icet 4.0 for the arrangement", "known_error": "We have no test on such alloys, and in our tests on six alloys of two metals, the mixing energy missed the measured or fitted one by 17 meV per atom on average, and by 48 in Cu–Au."}, "notes": ["r²SCAN+U can choose the wrong magnetic order for an end member, or give one to a crystal that really has none.", "The distances are means over each shared site's 6 nearest atoms.", "The formation energy is relative to Mo's fitted energy, fcc Rh and O₂'s fitted energy.", "Our list of phases has no other structure of this formula, so none was compared."], "caution": "Some of these results are doubtful; see the notes after them.", "values": {"mixing_energy_meV_per_atom": -17.6, "interaction_parameter_eV_per_shared_site": -0.282, "formation_energy_eV_per_atom": -1.82, "net_spin_moment_μB_per_atom": 0.42, "mean_sizes_of_spin_moments_in_atomic_spheres_μB": {"Mo": 1.06, "Rh": 0.07, "O": 0.06}, "density_g_per_cm3": 6.4, "volume_Å3_per_atom": 11.22, "volume_above_vegards_law_percent": -0.4, "mean_nearest_neighbour_distances_Å": {"Mo–O": 2.02, "Rh–O": 2.02}}, "structure": {"cell": {"a": 4.615, "c": 3.161}, "sites": [[{"Mo": 0.75, "Rh": 0.25}, "2a", 0, 0, 0], ["O", "4f", 0.3037, 0.3037, 0]], "relaxed_in": "r²SCAN+U", "starting_structure": "one between the relaxed MoO2 and RhO2, both begun in the structure of MoO2, which is a calculated one from the Materials Project"}, "ground_state": {"method": "r²SCAN+U", "program": "dft", "energy_above_hull_meV_per_atom": 0}, "notes_on_the_results": {"notes": ["Among measured and predicted phases the hull is of MoO2 (P4_2/mnm) and Rh2MoO6 (P4_2/mnm), and lies 7 meV per atom below the end members in this structure, from which the mixing energy is taken. The alloy lies below that hull.", "The mixing energy takes the end members on the cell's own k-points, and would be −17.7 meV per atom with them on their usual meshes. In our tests on small cells of metals, the k-points left errors of up to 4 meV per atom in the mixing energy.", "The cell's spins were started in the ferromagnetic order that was found for MoO2, but any on Rh as they lie in RhO2, with its ions' orbitals filled as in the end members. No other start was tried, so a lower state may exist, and a real alloy's spins may be disordered. The mixing energy is taken from each end member's own lowest state, which for RhO2 is ferromagnetic.", "The cell comes out as a metal with its U, which suits insulators: a U favours moments, and an order of charges or orbitals that would open a gap can be missed.", "The structure is the supercell's average, in MoO2's symmetry, and the atoms lie up to 0.09 Å from its sites. A learned potential took the relaxation's first steps, and DFT finished it.", "One compound that might be among its lowest competing phases, Mo₄O₁₁ (from the Materials Project, space group Pna2_1, with 60 atoms in its primitive cell), went uncalculated, so the energy above the hull may be too low."]}, "run_times": {"this_property": ["r²SCAN+U single point, 32 runs: from 2 s (6 atoms, 350 k-points, light settings) to 42 s (12 atoms, 256 k-points, spin-polarised) on 4 vCPUs, summing to 6.6 min.", "r²SCAN+U single point, 6 runs (spin-polarised): from 6 s (12 atoms, 192 k-points, light settings) to 72 s (6 atoms, 1,680 k-points) on 16 vCPUs, summing to 3.9 min.", "r²SCAN+U single point (60 atoms, 168 k-points, spin-polarised): 23 min on 32 vCPUs (AMD EPYC).", "r²SCAN+U search for the lowest filling of the orbitals, 3 runs (6 atoms, 54 k-points, spin-polarised, light settings): 3 s to 1.9 min each on 4 vCPUs, summing to 2.3 min.", "r²SCAN+U relaxation, with its SCF unconverged (6 atoms, 576 k-points, spin-polarised, 1 step): 17 s on 16 vCPUs (AMD EPYC).", "r²SCAN+U relaxation, 6 runs (spin-polarised): from 31 s (12 atoms, 160 k-points, 5 steps) to 31 min (60 atoms, 60 k-points, 3 steps) on 16 vCPUs, summing to 40 min.", "r²SCAN+U relaxation, 2 runs (6 atoms, spin-polarised): 13 s (192 k-points, 4 steps) and 19 s (512 k-points, 2 steps) on 4 vCPUs (AMD EPYC).", "r²SCAN+U single point with band energies (6 atoms, 1,296 k-points, bands at 282 k-points, spin-polarised): 14 s on 16 vCPUs (Intel Xeon).", "r²SCAN+U single point with band energies (6 atoms, 1,296 k-points, bands at 15 k-points, spin-polarised): 24 s on 4 vCPUs (Intel Xeon).", "The learned potential PET-MAD, first guess at the structure, which DFT may not use (6 atoms): 10 s on 4 vCPUs (AMD EPYC).", "r²SCAN single point, 10 runs: from 3 s (6 atoms, 432 k-points, light settings) to 1.9 min (12 atoms, 216 k-points, spin-polarised, light settings) on 4 vCPUs (AMD EPYC), summing to 5.4 min.", "r²SCAN single point, 3 runs (spin-polarised): from 20 s (12 atoms, 704 k-points) to 83 s (6 atoms, 1,680 k-points) on 16 vCPUs (AMD EPYC), summing to 2.1 min.", "r²SCAN relaxation, 2 runs (6 atoms, 588 k-points, 5 steps): 22 s and 57 s (spin-polarised) on 4 vCPUs (AMD EPYC).", "r²SCAN single point with band energies (6 atoms, 1,408 k-points, bands at 328 k-points, spin-polarised): 16 s on 16 vCPUs (AMD EPYC).", "The learned potential PET-OMat, relaxations of the shaken end members, with the choice of their supercell (60 atoms): 26 s on 4 vCPUs (AMD EPYC).", "icet and the learned potential PET-OMat, search for a special quasirandom structure, and its relaxation to start DFT from (60 atoms): 31 s on 4 vCPUs (AMD EPYC).", "r²SCAN+U relaxation, unconverged (60 atoms, 60 k-points, spin-polarised, 6 steps): 64 min on 16 vCPUs (AMD EPYC).", "Together these used 43 vCPU-hours.", "Its runs, timed or not, include those on its pure end members."]}}